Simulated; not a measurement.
{"formula": "CsOH", "space_group": "Pnma", "property": "effective masses", "method": {"name": "r²SCAN without spin–orbit coupling or phonons, as the bare bands' conductivity masses, averaged over each edge's carriers at 300 K", "program": "The DFT code and BoltzTraP2 26.3.1", "known_error": "We have no test on bands as narrow as its holes', whose masses depend strongly on the functional, and whose real carriers often hop as small polarons, while in our tests the electrons' masses of 12 semiconductors were 8% off HSE06's."}, "notes": ["A carrier's mass is the harmonic mean over directions.", "The distance to the next band is the least at one k-point, among the states within 0.1 eV of the edge.", "The remaining notes are on the crystal's structure and ground state.", "The gap in r²SCAN is typically 20 to 30% too narrow, by our tests."], "values": {"electron_mass_mₑ": 0.64, "electron_masses_by_direction_mₑ": {"along b": 0.49, "along a": 0.55, "along c": 1.2}, "electron_density_of_states_mass_mₑ": 0.85, "effective_density_of_conduction_states_at_300_K_per_cm3": 2e+19, "conduction_bottom_at": "Γ", "distance_to_the_next_conduction_band_eV": 0.02, "hole_mass_mₑ": 4.1, "hole_masses_by_direction_mₑ": {"along a": 2.5, "along b": 3.3, "along c": 26}, "hole_density_of_states_mass_mₑ": 13, "effective_density_of_valence_states_at_300_K_per_cm3": 1.2e+21, "valence_top_at": "Γ", "distance_to_the_next_valence_band_eV": 0.0}, "structure": {"cell": {"a": 4.502, "b": 4.332, "c": 11.414}, "sites": [["Cs", "4c", 0.2466, 0.25, 0.1117], ["O", "4c", 0.222, 0.25, 0.844], ["H", "4c", 0.377, 0.25, 0.7849]], "relaxed_in": "r²SCAN", "starting_structure": "a calculated one from the Materials Cloud three-dimensional crystals database, as copied in the data set Massive Atomic Diversity"}, "ground_state": {"method": "r²SCAN", "program": "dft", "energy_above_hull_meV_per_atom": 0, "magnetic_order": "none"}, "run_times": {"this_property": ["r²SCAN single point with band energies, 3 runs (12 atoms, 48 k-points): from 4 s (bands at 1 k-point) to 12 s (bands at 51 k-points) on 4 vCPUs (AMD EPYC), summing to 27 s.", "r²SCAN single point with band energies, 4 runs (12 atoms, 48 k-points): from 7 s to 12 s (both of those: bands at 320 k-points) on 16 vCPUs (AMD EPYC), summing to 36 s.", "BoltzTraP2, band interpolation and Boltzmann transport (12 atoms, 11 bands, 593 irreducible k-points): 26 s on 4 vCPUs (AMD EPYC).", "Together these used 13 vCPU-minutes."]}}